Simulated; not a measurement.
{"subject": "Diffusion of P in place of Si, with one Si vacancy, along the coincidence interface of tetragonal MoSi2(110) with Ta-terminated WC-type TaN(0001)", "series": ["Vacancies, alone or with a guest, diffusing along the coincidence interface of tetragonal MoSi2(110) with Ta-terminated WC-type TaN(0001), in which the moving element changes", "Diffusion of P in place of Si, with one Si vacancy, along interfaces of MoSi2 (C11b), in which the liner or cap changes"], "method": "Plane-wave PAW r²SCAN, at a cutoff of 510 eV, with no spin–orbit coupling, zero-point energy, tunnelling or entropy. The periodic cell has 135 sites and one defect, 9.0 Å from its images. Its size is fixed, as are the atoms at its second interface, 13.6 Å away through the MoSi2 and 11.1 Å on the other side. The perfect crystal's cell has 81 sites, and meshes that are about as dense. The perfect crystal's lowest form was also relaxed in r²SCAN in a cell of 432 sites. That changes its lowest energy by -0.36 eV in r²SCAN, -0.28 eV in PBEsol and -0.29 eV in RPBE, and the segregation energies count from there. The perfect crystal's barriers are still the smaller cell's. A learned potential proposed the defect's forms and the hops between them, some of several atoms at once, from 4.5 Å into the MoSi2, where heights are negative, to 1.0 Å beyond the interface. The guest wasn't tried on the sites of the TaN or inside that, where it may lie lower. An optimiser of ours then relaxed on r²SCAN's forces the forms that might be lowest, and the forms and saddles of the lowest routes, aiming at 0.03 eV/Å, on 6 k-points and with a Gaussian smearing of 0.25 eV. Those runs had no spin. It passed by those of the host's hops that the potential, corrected by the case's DFT results, put about 0.3 eV or more under their route's top. For some lesser hop it found only a path that stays under the route's top, and no saddle. Hops in which atoms pass from site to site in a ring round the cell, or that take an antisite about half its width from the rest of the defect, were left out. Each relaxed hop was traced from end to end, in steps that move no atom by more than about 1 Å, so a short one may have no points but its ends and its top. No frequencies were calculated. Each energy is a single point on 34 k-points, with a search for lower electronic states, extrapolated from a smearing of 0.15 eV. There the program solves a few k-points and interpolates to the rest, and the search's trials take a coarser mesh. The other methods are such single points on r²SCAN's deciding structures, on 34 k-points, scaled to their own volume of MoSi2: PBEsol (480 eV, lengths × 0.9978) and RPBE (480 eV, lengths × 1.0101). Lengths, charges and moments are r²SCAN's. A route is a chain of hops that carries P on without end, at least partly along the named direction, and its migration barrier is its highest point over that defect's lowest form. A guest and its vacancy or extra atom travel together, within about half the cell's width, so routes on which they part are left out. Of the host's atoms only Si was sent from site to site, so forms and routes with antisites weren't sought, though any that turned up count. They could raise or lower the barrier. Each migration barrier counts from the lowest state in its own cell, so where the interface binds the mover it can have a higher one than the crystal and still carry more.", "known_errors": "In random cases without a gap, a second search, twice as hard and on another potential, changed the easiest direction's value by 0.03 eV on average (2% of the mean value), and by over 0.1 eV in 4 of 32, and the other direction's by 0.02 eV on average (1% of the mean value), and by over 0.1 eV in 3 of 32. In tests, mostly of metals' grain boundaries, a new search in a cell of about twice the area changed the easiest direction's value by 0.15 eV on average (8% of the mean value), and by over 0.1 eV in 7 of 12, and the other direction's by 0.13 eV on average (6% of the mean value), and by over 0.1 eV in 3 of 11. One ordered boundary or interface at 0 K isn't a real one, which is more disordered and has many routes. In MoSi2 and WSi2 a defect's energy can converge slowly with the cell's size. So a weak binding's sign may differ at a lower coverage. ", "lab_check": "This sort missed its lab check, of activation energies along wires' interfaces. Differences between liners or caps were off by 0.39 eV, or 128% of their measured size. Real liners and caps are often amorphous, and ours are crystals.", "clean_interface": {"method": "r²SCAN", "surface_cells_of_wire_and_partner": [4, 9], "angle_between_their_shortest_lattice_vectors_deg": 0.1, "wire_strain_percent": 0, "partner_principal_strains_percent": [2.8, 2.5], "wire_thickness_A": 13.6, "partner_thickness_A": 11.0, "wire_atoms_in_a_full_layer": 12, "wire_atoms_added_at_the_interface": 0, "wires_outer_layers": [{"atoms": 12, "spacing_from_the_partners_first_layer_A": 2.36}], "pairs_across_the_interface": {"Mo-N": {"shortest_A": 3.85}, "Mo-Ta": {"shortest_A": 2.56, "within_3.89_A": {"pairs_per_nm2": 24.0, "mean_A": 3.26}}, "Si-N": {"shortest_A": 3.72}, "Si-Ta": {"shortest_A": 2.53, "within_3.37_A": {"pairs_per_nm2": 25.4, "mean_A": 2.82}}}, "work_of_separation_J_m2": 4.58, "work_of_parting_one_layer_within_the_wire_J_m2": 3.77, "found_by": "learned potentials' searches over translations and the number of the wire's formula units, with the lowest forms relaxed in r²SCAN. The orientation and termination were chosen, and the interface was kept sharp."}, "in_the_perfect_crystal": [{"defect": "P in place of Si, with one Si vacancy", "searched": {"PET-MAD": {"starts": 42, "forms": 12, "paths": 32}, "r²SCAN": {"forms": 6, "paths": 5}}, "forms": [{"form": "A", "P": {"neighbours_A": {"Mo": [2.52, 2.52, 2.52, 2.52, 2.79], "Si": [2.74, 2.74, 2.74, 2.74, 3.22, 3.22, 3.22, 3.22]}, "next_atom_beyond_those_A": 3.94, "Voronoi_volume_A3": 15.0, "from_the_nearest_Si_site_A": 0.2, "Bader_charge_e": -0.76}, "emptiest_Si_site_before_it_was_emptied": {"neighbours_A": {"Si": [2.58, 2.63, 2.63, 2.63, 2.63, 3.2, 3.2, 3.2, 3.2], "Mo": [2.6, 2.6, 2.6, 2.6, 2.62]}, "next_atom_beyond_those_A": 4.11, "Voronoi_volume_A3": 13.4}, "nearest_atom_to_that_site_now_A": 2.37, "P_to_that_A": 2.37, "over_the_lowest_form_eV": {"r²SCAN": 0.0}}, {"form": "B", "P": {"neighbours_A": {"Mo": [2.5, 2.59, 2.59, 2.62, 2.68], "Si": [2.62, 2.62, 2.62, 2.75, 3.06, 3.06, 3.3, 3.3]}, "next_atom_beyond_those_A": 4.05, "Voronoi_volume_A3": 14.7, "from_the_nearest_Si_site_A": 0.12, "Bader_charge_e": -0.73}, "emptiest_Si_site_before_it_was_emptied": {"neighbours_A": {"Si": [2.58, 2.63, 2.63, 2.63, 2.63, 3.2, 3.2, 3.2, 3.2], "Mo": [2.6, 2.6, 2.6, 2.6, 2.62]}, "next_atom_beyond_those_A": 4.11, "Voronoi_volume_A3": 13.4}, "nearest_atom_to_that_site_now_A": 2.45, "P_to_that_A": 2.52, "over_the_lowest_form_eV": {"r²SCAN": 0.2}}, {"form": "C", "P": {"neighbours_A": {"Mo": [2.52, 2.56, 2.56, 2.56, 2.62], "Si": [2.59, 2.67, 2.67, 2.67, 2.78, 3.22, 3.22, 3.23, 3.23]}, "next_atom_beyond_those_A": 4.09, "Voronoi_volume_A3": 13.5, "from_the_nearest_Si_site_A": 0.02, "Bader_charge_e": -0.75}, "emptiest_Si_site_before_it_was_emptied": {"neighbours_A": {"Si": [2.58, 2.63, 2.63, 2.63, 2.63, 3.2, 3.2, 3.2, 3.2], "Mo": [2.6, 2.6, 2.6, 2.6, 2.62]}, "next_atom_beyond_those_A": 4.11, "Voronoi_volume_A3": 13.4}, "nearest_atom_to_that_site_now_A": 2.44, "P_to_that_A": 4.53, "over_the_lowest_form_eV": {"r²SCAN": 0.26}}, {"form": "D", "P": {"neighbours_A": {"Mo": [2.55, 2.55, 2.57, 2.57, 2.62], "Si": [2.59, 2.67, 2.67, 2.7, 2.7]}, "next_atom_beyond_those_A": 3.19, "Voronoi_volume_A3": 13.5, "from_the_nearest_Si_site_A": 0.03, "Bader_charge_e": -0.76}, "emptiest_Si_site_before_it_was_emptied": {"neighbours_A": {"Si": [2.58, 2.63, 2.63, 2.63, 2.63, 3.2, 3.2, 3.2, 3.2], "Mo": [2.6, 2.6, 2.6, 2.6, 2.62]}, "next_atom_beyond_those_A": 4.11, "Voronoi_volume_A3": 13.4}, "nearest_atom_to_that_site_now_A": 2.46, "P_to_that_A": 5.24, "over_the_lowest_form_eV": {"r²SCAN": 0.28}}, {"form": "E", "P": {"neighbours_A": {"Si": [2.33, 2.33], "Mo": [2.37, 2.37]}, "next_atom_beyond_those_A": 2.8, "Voronoi_volume_A3": 16.2, "from_the_nearest_Si_site_A": 1.42, "Bader_charge_e": -0.96}, "emptiest_Si_site_before_it_was_emptied": {"neighbours_A": {"Si": [2.58, 2.63, 2.63, 2.63, 2.63, 3.2, 3.2, 3.2, 3.2], "Mo": [2.6, 2.6, 2.6, 2.6, 2.62]}, "next_atom_beyond_those_A": 4.11, "Voronoi_volume_A3": 13.4}, "nearest_atom_to_that_site_now_A": 1.43, "P_to_that_A": 1.43, "over_the_lowest_form_eV": {"r²SCAN": 0.72}}], "main_hops": [{"hop": 1, "between_forms": ["B", "E"], "atoms_that_move_A": [["P", 1.32]], "P_at_the_top": {"neighbours_A": {"Mo": [2.33, 2.38, 2.66], "Si": [2.36, 2.48, 2.86]}, "next_atom_beyond_those_A": 2.99, "Voronoi_volume_A3": 16.2, "Bader_charge_e": -0.74}, "top_over_its_two_ends_eV": {"r²SCAN": [0.57, 0.04]}, "top_over_the_lowest_form_eV": {"r²SCAN": 0.76}}, {"hop": 2, "between_forms": ["B", "C"], "atoms_that_move_A": [["Si", 2.29]], "Si_at_the_top": {"neighbours_A": {"Mo": [2.36, 2.36], "Si": [2.55, 2.56, 2.65, 2.65]}, "next_atom_beyond_those_A": 3.15, "Voronoi_volume_A3": 16.5, "Bader_charge_e": 0.09}, "top_over_its_two_ends_eV": {"r²SCAN": [0.57, 0.5]}, "top_over_the_lowest_form_eV": {"r²SCAN": 0.76}}, {"hop": 3, "between_forms": ["D", "one that isn't listed"], "atoms_that_move_A": [["Si", 2.33]], "Si_at_the_top": {"neighbours_A": {"Mo": [2.36, 2.36], "Si": [2.55, 2.55, 2.63, 2.65]}, "next_atom_beyond_those_A": 3.15, "Voronoi_volume_A3": 16.4, "Bader_charge_e": 0.09}, "top_over_the_lowest_form_eV": {"r²SCAN": 0.82}}, {"hop": 4, "between_forms": ["D", "C"], "atoms_that_move_A": [["Si", 2.34]], "Si_at_the_top": {"neighbours_A": {"Mo": [2.36, 2.36], "Si": [2.48, 2.49, 2.69, 2.72]}, "next_atom_beyond_those_A": 3.06, "Voronoi_volume_A3": 16.4, "Bader_charge_e": 0.07}, "top_over_its_two_ends_eV": {"r²SCAN": [0.57, 0.59]}, "top_over_the_lowest_form_eV": {"r²SCAN": 0.86}}], "lowest_route_in_any_direction": {"hops_in_a_repeat": 16, "repeat_A": 3.2, "highest_hop": 4, "migration_barrier_eV": {"r²SCAN": 0.86, "PBEsol": 0.82, "RPBE": 0.77}}}], "at_the_interface": [{"defect": "P in place of Si, with one Si vacancy", "searched": {"PET-MAD": {"starts": 272, "forms": 251, "paths": 548}, "r²SCAN": {"forms": 95, "paths": 57, "further_tops_looked_at": 10}}, "forms": [{"form": "A", "P": {"height_A": -1.4, "neighbours_A": {"Mo": [2.41, 2.43, 2.47, 2.54], "Ta": [2.47], "Si": [2.5, 2.62, 2.62, 2.85, 3.05, 3.06]}, "next_atom_beyond_those_A": 3.86, "Voronoi_volume_A3": 12.9, "from_the_nearest_Si_site_A": 0.1, "Bader_charge_e": -0.95}, "emptiest_Si_site_before_it_was_emptied": {"height_A": -1.43, "neighbours_A": {"Mo": [2.44, 2.58, 2.62, 2.69], "Si": [2.45, 2.52, 2.58, 2.65, 3.02, 3.04], "Ta": [2.53]}, "next_atom_beyond_those_A": 3.84, "Voronoi_volume_A3": 13.2}, "nearest_atom_to_that_site_now_A": 2.19, "P_to_that_A": 5.19, "over_the_lowest_form_eV": {"r²SCAN": 0.0}}, {"form": "B", "P": {"height_A": -1.39, "neighbours_A": {"Mo": [2.43, 2.48, 2.5, 2.54], "Ta": [2.46], "Si": [2.49, 2.61, 2.7, 2.71, 3.05, 3.08]}, "next_atom_beyond_those_A": 3.87, "Voronoi_volume_A3": 12.9, "from_the_nearest_Si_site_A": 0.11, "Bader_charge_e": -0.96}, "emptiest_Si_site_before_it_was_emptied": {"height_A": -1.43, "neighbours_A": {"Mo": [2.44, 2.54, 2.57, 2.72], "Si": [2.45, 2.57, 2.58, 2.67, 3.0, 3.06], "Ta": [2.53]}, "next_atom_beyond_those_A": 3.82, "Voronoi_volume_A3": 13.2}, "nearest_atom_to_that_site_now_A": 2.06, "P_to_that_A": 5.12, "over_the_lowest_form_eV": {"r²SCAN": 0.02}}, {"form": "C", "P": {"height_A": -0.84, "neighbours_A": {"Mo": [2.36, 2.4, 2.62], "Ta": [2.54, 2.56, 2.73]}, "next_atom_beyond_those_A": 3.17, "Voronoi_volume_A3": 16.5, "from_the_nearest_Si_site_A": 1.04, "Bader_charge_e": -1.09}, "emptiest_Si_site_before_it_was_emptied": {"height_A": -1.43, "neighbours_A": {"Mo": [2.44, 2.58, 2.62, 2.69], "Si": [2.45, 2.52, 2.58, 2.65, 3.02, 3.04], "Ta": [2.53]}, "next_atom_beyond_those_A": 3.84, "Voronoi_volume_A3": 13.2}, "nearest_atom_to_that_site_now_A": 1.72, "P_to_that_A": 1.72, "over_the_lowest_form_eV": {"r²SCAN": 0.07}}, {"form": "D", "P": {"height_A": -1.1, "neighbours_A": {"Mo": [2.47, 2.48, 2.49, 2.67], "Si": [2.61, 2.72, 2.85, 2.91], "Ta": [2.62, 2.79]}, "next_atom_beyond_those_A": 3.22, "Voronoi_volume_A3": 14.1, "from_the_nearest_Si_site_A": 0.03, "Bader_charge_e": -0.91}, "emptiest_Si_site_before_it_was_emptied": {"height_A": -1.43, "neighbours_A": {"Mo": [2.44, 2.58, 2.62, 2.69], "Si": [2.45, 2.52, 2.58, 2.65, 3.02, 3.04], "Ta": [2.53]}, "next_atom_beyond_those_A": 3.84, "Voronoi_volume_A3": 13.2}, "nearest_atom_to_that_site_now_A": 2.18, "P_to_that_A": 4.47, "over_the_lowest_form_eV": {"r²SCAN": 0.54}}, {"form": "E", "P": {"height_A": -1.06, "neighbours_A": {"Mo": [2.59, 2.61, 2.62, 2.66], "Ta": [2.61, 2.74], "Si": [2.66, 2.67, 2.73]}, "next_atom_beyond_those_A": 3.2, "Voronoi_volume_A3": 15.6, "from_the_nearest_Si_site_A": 0.04, "Bader_charge_e": -0.94}, "emptiest_Si_site_before_it_was_emptied": {"height_A": -1.11, "neighbours_A": {"Mo": [2.54, 2.6, 2.63, 2.65], "Si": [2.57, 2.69, 2.69, 2.78, 3.21, 3.29], "Ta": [2.67, 2.84, 3.23]}, "next_atom_beyond_those_A": 3.78, "Voronoi_volume_A3": 14.4}, "nearest_atom_to_that_site_now_A": 2.24, "P_to_that_A": 2.7, "over_the_lowest_form_eV": {"r²SCAN": 1.63}}], "main_hops": [{"hop": 1, "between_forms": ["E", "D"], "atoms_that_move_A": [["P", 2.68], ["Si", 2.38]], "P_at_the_top": {"height_A": -0.76, "neighbours_A": {"Mo": [2.39, 2.59], "Ta": [2.45, 2.73, 2.9], "Si": [2.77, 2.97]}, "next_atom_beyond_those_A": 3.05, "Voronoi_volume_A3": 17.4, "Bader_charge_e": -0.92}, "top_over_its_two_ends_eV": {"r²SCAN": [0.34, 1.43]}, "top_over_the_lowest_form_eV": {"r²SCAN": 1.97}}], "lowest_route_along_[-111]": {"hops_in_a_repeat": 20, "repeat_A": {"[-111]": 4.5, "the normal to [-111]": 7.84}, "highest_hop": 1, "migration_barrier_eV": {"r²SCAN": 1.97, "PBEsol": 1.98, "RPBE": 1.8}}, "lowest_route_along_the_normal_to_[-111]": {"hops_in_a_repeat": 20, "repeat_A": {"[-111]": 4.5, "the normal to [-111]": 7.84}, "highest_hop": 1, "migration_barrier_eV": {"r²SCAN": 1.97, "PBEsol": 1.98, "RPBE": 1.8}}}], "result": {"in the perfect crystal": {"migration_barrier_eV": {"r²SCAN": 0.86, "PBEsol": 0.82, "RPBE": 0.77}}, "along [-111]": {"migration_barrier_eV": {"r²SCAN": 1.97, "PBEsol": 1.98, "RPBE": 1.8}}, "along the normal to [-111]": {"migration_barrier_eV": {"r²SCAN": 1.97, "PBEsol": 1.98, "RPBE": 1.8}}, "segregation_energy_eV_negative_if_bound": {"r²SCAN": -1.68, "PBEsol": -1.68, "RPBE": -1.58}, "easiest_top_over_the_lowest_state_in_the_perfect_crystal_eV": {"r²SCAN": 0.29, "PBEsol": 0.3, "RPBE": 0.22}, "easiest_direction_less_the_perfect_crystal_eV": {"r²SCAN": 1.11, "PBEsol": 1.15, "RPBE": 1.04}, "agreement": "The methods agree on the sign. In r²SCAN, PBEsol and RPBE the migration barrier is higher along the interface. They span 0.11 eV, or 10% of the largest.", "with_the_segregation_energy_counted": {"about": "That difference plus the segregation energy is the change in the activation energy of the flux that this defect carries, while it's dilute and in equilibrium with the perfect crystal. A strongly bound one soon fills its sites, and then gains less. Another defect may carry more.", "easiest_direction_less_the_perfect_crystal_eV": {"r²SCAN": -0.57, "PBEsol": -0.53, "RPBE": -0.55}, "agreement": "The methods agree on the sign. In r²SCAN, PBEsol and RPBE that flux has a lower activation energy along the interface. They span 0.04 eV, or 7% of the largest."}, "log10_rates": {"about": "The common logarithm of (kT/h) exp(−E/kT), per second, with that migration barrier as E. The prefactor is assumed, and entropies and correlation are left out, so it may be off by a few powers of ten. It's for a defect that is already there.", "at_100_C": {"easiest direction": {"r²SCAN": -13.7, "PBEsol": -13.9, "RPBE": -11.4, "spread": 2.5}, "perfect crystal": {"r²SCAN": 1.3, "PBEsol": 1.8, "RPBE": 2.5, "spread": 1.2}}, "at_400_C": {"easiest direction": {"r²SCAN": -1.6, "PBEsol": -1.7, "RPBE": -0.3, "spread": 1.4}, "perfect crystal": {"r²SCAN": 6.7, "PBEsol": 7.0, "RPBE": 7.4, "spread": 0.7}}}}, "structures": {"of": "P in place of Si, with one Si vacancy, at the interface, relaxed in r²SCAN", "cell_A": [[9.0347, 0.0, 0.0], [4.4959, 7.8367, 0.0], [-0.1181, 0.2051, 24.6637]], "interface_at_z_A": 12.33, "symbols": "Mo Mo Mo Mo N N N N N N N N N Ta Ta Ta Ta Ta Ta Ta Ta Ta Si Si Si Si Si Si Si Si Mo Mo Mo Mo Mo Mo Mo Mo Mo Mo Mo Mo Mo Mo Mo Mo Mo Mo Mo Mo Ta Ta Ta Ta Ta Ta Ta Ta Ta N N N N N N N N N Ta Ta Ta Ta Ta Ta Ta Ta Ta N N N N N N N N N Ta Ta Ta Ta Ta Ta Ta Ta Ta Si Si Si Si Si Si Si Si Si Si Si Si Si Si Si Si Si Si Si Si Si Si Si Si Si Si Si Si Si Si Si Si Si Si Si Si Si Si P", "lowest_form_A": [[8.52, 0.36, 24.51], [4.01, 0.33, 24.52], [10.94, 4.19, 24.5], [6.29, 4.3, 24.5], [7.55, 7.9, 20.69], [6.04, 5.26, 20.69], [4.55, 2.67, 20.67], [4.52, 7.89, 20.7], [3.02, 5.26, 20.65], [1.53, 2.68, 20.65], [10.58, 7.89, 20.66], [9.0, 5.3, 20.58], [7.56, 2.65, 20.66], [9.07, 7.04, 22.06], [7.54, 4.37, 22.05], [6.1, 1.79, 22.21], [6.05, 6.99, 22.22], [4.49, 4.33, 22.14], [3.07, 1.87, 22.11], [12.07, 6.96, 22.11], [10.45, 4.49, 22.0], [9.12, 1.79, 22.11], [1.76, 1.58, 24.41], [8.51, 3.01, 24.38], [6.4, 1.42, 0.06], [4.11, 2.88, 24.4], [4.08, 5.66, 24.41], [10.72, 6.9, 24.38], [8.62, 5.54, 24.27], [6.46, 6.65, 0.06], [5.28, 6.01, 2.11], [9.81, 6.0, 2.06], [3.04, 2.08, 2.09], [7.56, 2.11, 2.09], [6.42, 4.05, 4.36], [10.94, 4.05, 4.36], [4.18, 0.12, 4.38], [8.69, 0.13, 4.36], [7.55, 2.09, 6.63], [3.05, 2.08, 6.64], [9.81, 6.01, 6.63], [5.3, 5.99, 6.64], [8.73, 0.13, 8.86], [4.18, 0.13, 8.95], [10.93, 4.06, 8.9], [6.43, 4.03, 8.89], [5.41, 5.89, 11.16], [9.64, 5.86, 11.15], [3.01, 2.25, 11.16], [7.55, 2.12, 11.13], [9.07, 7.04, 13.56], [7.53, 4.45, 13.39], [6.0, 1.83, 13.48], [6.0, 7.04, 13.55], [4.44, 4.41, 13.46], [3.05, 1.67, 13.62], [12.04, 7.06, 13.33], [10.63, 4.41, 13.5], [9.09, 1.85, 13.49], [7.53, 7.84, 15.04], [6.03, 5.29, 14.92], [4.53, 2.68, 14.97], [4.51, 7.91, 14.93], [3.03, 5.29, 14.94], [1.53, 2.68, 14.97], [10.56, 7.91, 14.94], [9.05, 5.29, 14.93], [7.55, 2.68, 14.9], [9.05, 7.02, 16.39], [7.54, 4.41, 16.34], [6.05, 1.8, 16.36], [6.03, 7.02, 16.39], [4.53, 4.41, 16.36], [3.04, 1.79, 16.4], [12.06, 7.03, 16.33], [10.56, 4.41, 16.36], [9.06, 1.8, 16.36], [7.53, 7.89, 17.83], [6.04, 5.28, 17.8], [4.55, 2.67, 17.82], [4.52, 7.89, 17.81], [3.03, 5.29, 17.79], [1.52, 2.67, 17.81], [10.56, 7.9, 17.8], [9.04, 5.28, 17.78], [7.55, 2.67, 17.8], [9.04, 7.03, 19.23], [7.54, 4.41, 19.21], [6.06, 1.79, 19.25], [6.03, 7.02, 19.27], [4.54, 4.41, 19.25], [3.04, 1.8, 19.26], [12.06, 7.02, 19.23], [10.55, 4.41, 19.21], [9.06, 1.79, 19.24], [7.56, 7.32, 2.16], [0.77, 0.79, 2.09], [12.06, 7.32, 2.1], [5.27, 0.77, 2.15], [5.3, 3.41, 2.09], [3.03, 4.69, 2.07], [9.83, 3.4, 2.05], [7.55, 4.7, 2.08], [8.7, 5.36, 4.37], [6.4, 6.65, 4.39], [4.16, 5.36, 4.39], [10.92, 6.64, 4.36], [6.45, 1.44, 4.38], [4.15, 2.73, 4.37], [1.92, 1.45, 4.37], [8.68, 2.74, 4.38], [9.84, 3.4, 6.64], [7.54, 4.68, 6.63], [5.3, 3.39, 6.63], [3.02, 4.69, 6.67], [12.07, 7.31, 6.64], [5.29, 0.77, 6.68], [7.56, 7.32, 6.66], [0.78, 0.77, 6.68], [1.91, 1.44, 8.99], [8.69, 2.71, 8.88], [6.46, 1.39, 8.95], [4.16, 2.74, 8.94], [4.16, 5.38, 8.96], [10.94, 6.65, 8.98], [8.69, 5.36, 8.84], [6.42, 6.66, 8.91], [7.56, 7.48, 11.34], [14.12, 8.4, 11.24], [5.6, 0.45, 11.23], [5.31, 3.31, 11.2], [2.98, 4.99, 11.23], [9.79, 3.34, 11.2], [7.54, 4.66, 10.93]], "top_of_the_easiest_route_A": [[8.52, 0.36, 24.51], [4.01, 0.33, 24.52], [10.94, 4.19, 24.5], [6.29, 4.3, 24.5], [7.55, 7.9, 20.69], [6.04, 5.26, 20.69], [4.55, 2.67, 20.67], [4.52, 7.89, 20.7], [3.02, 5.26, 20.65], [1.53, 2.68, 20.65], [10.58, 7.89, 20.66], [9.0, 5.3, 20.58], [7.56, 2.65, 20.66], [9.07, 7.04, 22.06], [7.54, 4.37, 22.05], [6.1, 1.79, 22.21], [6.05, 6.99, 22.22], [4.49, 4.33, 22.14], [3.07, 1.87, 22.11], [12.07, 6.96, 22.11], [10.45, 4.49, 22.0], [9.12, 1.79, 22.11], [1.76, 1.58, 24.41], [8.51, 3.01, 24.38], [6.4, 1.42, 0.06], [4.11, 2.88, 24.4], [4.08, 5.66, 24.41], [10.72, 6.9, 24.38], [8.62, 5.54, 24.27], [6.46, 6.65, 0.06], [5.24, 6.0, 2.09], [9.78, 5.99, 2.05], [3.01, 2.07, 2.08], [7.53, 2.1, 2.09], [6.36, 4.03, 4.34], [10.88, 4.03, 4.34], [4.11, 0.1, 4.36], [8.62, 0.11, 4.34], [7.46, 2.04, 6.61], [2.95, 2.05, 6.61], [9.71, 5.97, 6.59], [5.19, 5.98, 6.6], [8.57, 0.09, 8.85], [4.04, 0.07, 8.88], [10.81, 4.01, 8.88], [6.32, 4.0, 8.78], [5.21, 5.95, 11.14], [9.71, 5.87, 11.14], [2.72, 2.06, 11.1], [7.42, 1.99, 11.16], [9.13, 7.05, 13.52], [7.61, 4.46, 13.42], [6.19, 1.83, 13.62], [6.1, 7.16, 13.49], [4.56, 4.44, 13.46], [3.22, 1.81, 13.62], [12.12, 7.07, 13.42], [10.67, 4.42, 13.51], [9.19, 1.85, 13.49], [7.6, 7.91, 15.0], [6.09, 5.33, 14.91], [4.64, 2.7, 15.03], [4.59, 7.94, 14.95], [3.11, 5.3, 14.94], [1.62, 2.69, 14.97], [10.63, 7.92, 14.98], [9.13, 5.33, 14.93], [7.65, 2.72, 14.96], [9.1, 7.04, 16.38], [7.6, 4.44, 16.34], [6.11, 1.83, 16.41], [6.09, 7.04, 16.38], [4.6, 4.44, 16.37], [3.1, 1.82, 16.41], [12.12, 7.05, 16.36], [10.62, 4.43, 16.36], [9.12, 1.83, 16.37], [7.57, 7.9, 17.83], [6.08, 5.3, 17.81], [4.59, 2.69, 17.84], [4.57, 7.9, 17.81], [3.07, 5.3, 17.8], [1.57, 2.68, 17.81], [10.6, 7.91, 17.82], [9.08, 5.3, 17.79], [7.6, 2.69, 17.81], [9.06, 7.03, 19.23], [7.56, 4.42, 19.22], [6.08, 1.8, 19.27], [6.05, 7.03, 19.27], [4.56, 4.42, 19.25], [3.06, 1.8, 19.26], [12.08, 7.02, 19.24], [10.57, 4.42, 19.21], [9.09, 1.8, 19.24], [7.53, 7.31, 2.15], [0.74, 0.78, 2.08], [12.02, 7.3, 2.08], [5.24, 0.76, 2.14], [5.26, 3.39, 2.08], [3.0, 4.68, 2.06], [9.8, 3.39, 2.04], [7.52, 4.69, 2.08], [8.63, 5.33, 4.35], [6.33, 6.63, 4.38], [4.1, 5.34, 4.37], [10.86, 6.62, 4.34], [6.38, 1.42, 4.37], [4.08, 2.71, 4.35], [1.86, 1.43, 4.35], [8.62, 2.72, 4.37], [9.74, 3.36, 6.63], [7.44, 4.66, 6.62], [5.2, 3.36, 6.6], [2.93, 4.65, 6.64], [11.98, 7.28, 6.61], [5.2, 0.75, 6.64], [7.46, 7.29, 6.66], [0.68, 0.74, 6.6], [1.79, 1.39, 8.89], [8.56, 2.68, 8.9], [6.28, 1.42, 8.92], [4.05, 2.71, 9.0], [4.07, 5.28, 8.92], [10.77, 6.61, 8.84], [8.57, 5.3, 8.86], [6.3, 6.61, 8.89], [7.54, 7.18, 11.23], [0.6, 0.63, 11.18], [11.89, 7.22, 10.9], [3.01, 4.64, 11.21], [9.55, 3.41, 11.24], [7.3, 4.56, 10.91], [4.95, 1.32, 11.57]]}, "run_times": ["search for forms and paths on the learned potential PET-MAD, 4 runs (134 atoms): 24 to 1,388 s each on 16 vCPUs (AMD EPYC 9755, Intel Xeon, Intel Xeon 6975P-C).", "force constants on the learned potential PET-MAD, from which DFT's optimiser starts, 26 runs (134 atoms): 33 to 507 s each on 8 vCPUs (AMD EPYC, AMD EPYC 9755, Intel Xeon).", "r²SCAN relaxations of forms, paths and saddles in the DFT code, 36 runs (134 atoms): 12 to 291 s each on one H100.", "search for forms and paths on the learned potential PET-MAD, 33 runs (80 to 134 atoms): 2 to 600 s each on 8 vCPUs (AMD EPYC, AMD EPYC 9755, Intel Xeon).", "r²SCAN single point, with a search for lower electronic states, in the DFT code, 8 runs (134 to 432 atoms): 44 to 69 s each on one H100.", "PBEsol stresses of the perfect crystal, for its lattice, in the DFT code (3 atoms): 20 s on 16 vCPUs (AMD EPYC).", "PBEsol single point, with a search for lower electronic states, in the DFT code, 5 runs (134 to 432 atoms): 20 to 35 s each on one H100.", "RPBE stresses of the perfect crystal, for its lattice, in the DFT code (3 atoms): 19 s on 16 vCPUs (AMD EPYC).", "RPBE single point, with a search for lower electronic states, in the DFT code, 5 runs (134 to 432 atoms): 22 to 32 s each on one H100.", "r²SCAN single point, with a search for lower electronic states, in the DFT code (135 atoms): 53 s on one H200.", "PBEsol single point, with a search for lower electronic states, in the DFT code (135 atoms): 27 s on one H200.", "RPBE single point, with a search for lower electronic states, in the DFT code (135 atoms): 31 s on one H200.", "r²SCAN relaxations of forms, paths and saddles in the DFT code, 9 runs (80 atoms): 97 to 541 s each on 8 vCPUs (AMD EPYC 9755, Intel Xeon).", "r²SCAN single point, with a search for lower electronic states, in the DFT code, 12 runs (80 to 81 atoms): 231 to 560 s each on 8 vCPUs (AMD EPYC, AMD EPYC 9755, Intel Xeon).", "PBEsol single point, with a search for lower electronic states, in the DFT code, 6 runs (80 to 81 atoms): 78 to 269 s each on 8 vCPUs (AMD EPYC, AMD EPYC 9755, Intel Xeon).", "RPBE single point, with a search for lower electronic states, in the DFT code, 6 runs (80 to 81 atoms): 99 to 329 s each on 8 vCPUs (AMD EPYC, AMD EPYC 9755, Intel Xeon).", "r²SCAN relaxation (80 atoms): 79 s on 8 vCPUs (AMD EPYC 9755).", "rev-vdW-DF2 stresses of the perfect crystal, for its lattice, in the DFT code (3 atoms): 36 s on 16 vCPUs (Intel Xeon).", "rev-vdW-DF2 single point, with a search for lower electronic states, in the DFT code, 2 runs (80 to 81 atoms): 112 to 173 s each on 8 vCPUs (AMD EPYC, AMD EPYC 9755).", "r²SCAN relaxation (431 atoms): 16 s on one H100.", "rev-vdW-DF2 single point, with a search for lower electronic states, in the DFT code, 2 runs (431 to 432 atoms): 25 to 34 s each on one H100."]}